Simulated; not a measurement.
{"fragment": "Hf(CH3O)(MeCp)(CH3)", "formula": "HfC8H13O", "abbreviations": {"MeCp": "methylcyclopentadienyl, C6H7"}, "face": "HfN(100)", "about": "Part of a network of reactions for the thermal atomic layer deposition of HfN on itself. The slab was cut from the crystal at rev-vdW-DF2's lattice (a = 4.529 Å), and is 6.9 Å thick, with its lowest 50% of atoms held and Hf and N outermost. In rev-vdW-DF2 it had the lowest surface energy of 6 endings with the film's own formula, of 6 low-index faces that aren't polar, each in its smallest cell. In rev-vdW-DF2's tests of this slab with Cl, CO and an adatom, a finer k-mesh than the energies' moved an energy of adsorption by up to 0.02 eV (1.1%), a wider cell (where the site was the same) by 0.01 eV (0.6%), and more held layers by 0.07 eV (3.0%), where the percentages are of those energies' mean size. Its low work function can bring the program's warning of density in the vacuum, but 7.5 Å more vacuum moved the energies of NH₃, NH₂ and Br by at most 0.001 eV (0.1% of their binding). Vibrations are taken on a rigid slab, so by the reduced mass the stretch of a bond to one of its N, other than H's, can be a quarter or more too low.", "method": "Plane-wave PAW DFT. rev-vdW-DF2 made the structures and vibrations, from starts that learned potentials proposed, and r²SCAN+rVV10, optB88-vdW and RPBE are single points on those structures. optB88-vdW is close kin to rev-vdW-DF2, so their agreement shows little, and RPBE has no dispersion, so it binds large fragments too weakly. A star marks what is adsorbed. Each fragment is alone in its cell on a clean face, where a film that grows is crowded and rough. Energies are electronic, with no zero-point energy unless they say so. The slab is Hf60N60, with its lowest 60 atoms held, in a cell of 1.54 nm² by 25 Å, with a dipole correction. Its k-mesh is 2×2 shifted for structures and 3×3 shifted for energies, which are extrapolated from a Gaussian smearing of 0.2 eV. Each energy had a search for lower electronic states. rev-vdW-DF2's also tested for a magnet, and the other methods have spin only where it found one. Free molecules and solids were relaxed in rev-vdW-DF2 too, in cells and meshes of their own, and each method has one cutoff for them and the slab. Atoms count as bonded within 1.22 times the sum of their covalent radii plus 0.1 Å, and hollows of different stacking aren't told apart. Wavenumbers are with the slab held still, so by the reduced mass the stretch of a bond to one of its atoms is too low, by up to about half where that atom is much the lighter.", "search": "The learned potential PET-MAD relaxed 112 starts, which were made by docking it at random sites. It then tried 96 changes to the lowest. Another learned potential relaxed 144 more starts. DFT relaxed 4 of the proposed structures.", "known_errors": ["Against 9 binding energies of H, O and small molecules on Ru, Rh and Ir, derived from measurements, the mean absolute error was 0.33 eV (29% of the mean size) in rev-vdW-DF2, 0.49 (43%) in r²SCAN+rVV10, 0.33 (29%) in optB88-vdW and 0.29 (25%) in RPBE. In rev-vdW-DF2, all of them were too strong. RPBE's error is mostly that of NH₃ and two alkanes, which it binds too weakly or not at all. In rev-vdW-DF2, 7 differences between them of over 0.2 eV (0.61 on average) were 25% off, and 100% had the right sign. So rev-vdW-DF2 missed our pass mark (0.2 eV and 25%, with differences under 50% off and 85% right in sign). Trends between faces are barely tested. No measured case had a halogen, a precursor or a large ligand, or was on Mo or a compound.", "In all 26 whole reactions that were checked against tabulated enthalpies (of metal halides, carbonyls and RuO₄), all four methods put the way from the gaseous precursor to the film too far uphill, by a mean 1.6 to 1.9 eV a molecule (47% to 57% of the mean size). Their spread doesn't show this error, and how it's shared among the steps is unknown.", "A random 75 early fragments were searched again, about three times as hard and from another seed. In rev-vdW-DF2 that found a state over 0.1 eV lower (3% of a mean formation energy) in 6 of them, by at most 0.8 eV. The larger ones among them had had about 50 to 65 starts on PET-MAD, where later ones have 112."], "first_starts_that_became_something_else_on_PET-MAD": {"HfH(cyclo[C(CH3)CHCCHCH])(CH3O)(CH3)*": 1, "Hf(cyclo[C(CH3)(OCH3)CHCHCHCH])(CH3)*": 1, "Hf(cyclo[C(CH3)CHCHO(CH3)CHCH])(CH3)*": 1}, "formation_energy_eV": {"reaction": "Hf(solid) + 8 CH4(g) + H2O(g) → Hf(CH3O)(MeCp)(CH3)* + 10.5 H2(g)", "rev-vdW-DF2": 3.59, "r²SCAN+rVV10": 3.93, "optB88-vdW": 3.22, "RPBE": 6.61, "range": "3.39 eV, 78% of their mean size (0.71 eV without RPBE)", "signs": "agree"}, "in_rev-vdW-DF2": {"bonded": "Hf to 4 Hf and 1 N; C to 1 Hf; H to 1 Hf; O to 1 Hf", "bonds_to_the_slab_Å": {"Hf1–N(s)": [2.22], "Hf1–Hf(s)": [3.15, 3.17, 3.19, 3.24], "C2–Hf(s)": [2.54], "H4–Hf(s)": [2.22], "O23–Hf(s)": [2.14]}, "own_bonds_Å": {"Hf1–C2": 2.32, "Hf1–C10": 2.52, "C6–C10": 1.5, "Hf1–C11": 2.46, "C10–C11": 1.43, "Hf1–C13": 2.46, "C11–C13": 1.44, "Hf1–C15": 2.48, "C13–C15": 1.42, "Hf1–C17": 2.52, "C10–C17": 1.42, "C15–C17": 1.43, "Hf1–O23": 2.11, "C19–O23": 1.42}, "bader_charge_e": -0.38, "bader_charges_e": {"Hf1": 1.72, "C2": -0.59, "C6": 0.03, "C10": -0.11, "C11": -0.25, "C13": -0.2, "C15": -0.16, "C17": -0.16, "C19": 0.51, "O23": -1.22}, "work_function_eV": {"clean": 2.87, "with_it": 2.71}, "d_band_centre_of_the_bonded_atoms_when_clean_eV": 1.44, "largest_move_of_a_slab_atom_Å": 0.14, "wavenumbers_cm-1": "44 51 64 71 76 89 111 128 134 142 162 174 200 222 273 285 286 330 348 358 395 410 496 584 595 605 622 714 747 783 818 843 911 957 978 1017 1021 1042 1044 1126 1147 1190 1212 1227 1327 1341 1356 1361 1374 1404 1414 1423 1433 1437 1443 1464 2734 2874 2886 2916 2940 2954 2968 2969 3013 3018 3114 3118 3137", "structure_Å": "Hf1 0.00 0.00 2.17; C2 -1.00 -2.06 2.53; H3 -0.22 -2.60 3.09; H4 -1.55 -2.89 2.01; H5 -1.75 -1.72 3.28; C6 -0.09 3.09 3.91; H7 -0.48 3.40 2.92; H8 -0.94 3.01 4.60; H9 0.57 3.89 4.28; C10 0.66 1.79 3.82; C11 1.76 1.53 2.93; H12 2.30 2.30 2.37; C13 2.23 0.20 3.19; H14 3.12 -0.25 2.76; C15 1.39 -0.37 4.19; H16 1.47 -1.37 4.60; C17 0.43 0.61 4.57; H18 -0.34 0.49 5.33; C19 -2.88 1.08 3.08; H20 -2.46 1.06 4.10; H21 -3.48 1.99 2.94; H22 -3.54 0.20 2.96; O23 -1.84 1.04 2.11; Hf(s) -1.16 -2.03 0.00; Hf(s) 1.20 1.91 -0.07; Hf(s) 1.99 -1.24 -0.07; Hf(s) -1.97 1.13 -0.02; N(s) -0.03 -0.07 -0.05"}, "run_times": ["a search for a fragment's poses with the learned potential PET-MAD (143 atoms): 965 s on 16 vCPUs (AMD EPYC).", "relaxations with a learned potential, and not DFT (143 atoms): 16 s on one shared H100.", "rev-vdW-DF2 relaxation of a slab, 5 runs (120 to 143 atoms): 125 to 1,692 s each on 16 vCPUs (AMD EPYC, Intel Xeon).", "a run of the DFT code that needed more memory, 2 runs (120 to 143 atoms): 284 to 1,107 s each on 16 vCPUs (Intel Xeon).", "rev-vdW-DF2 single point on a slab, with a search for lower electronic states, 2 runs (120 to 143 atoms): 655 to 928 s each on 32 vCPUs (AMD EPYC, Intel Xeon).", "r²SCAN+rVV10 single point on a slab, with a search for lower electronic states, 2 runs (120 to 143 atoms): 576 to 899 s each on 16 vCPUs (AMD EPYC, Intel Xeon).", "optB88-vdW single point on a slab, with a search for lower electronic states, 2 runs (120 to 143 atoms): 219 to 243 s each on 16 vCPUs (AMD EPYC, Intel Xeon).", "RPBE single point on a slab, with a search for lower electronic states, 2 runs (120 to 143 atoms): 162 to 184 s each on 16 vCPUs (AMD EPYC).", "rev-vdW-DF2 single point on a slab, with a search for lower electronic states (120 atoms): 70 s on 16 vCPUs (AMD EPYC).", "rev-vdW-DF2 force constants of an adsorbate by finite differences in the DFT code, 4 runs (143 atoms): 1,476 to 9,027 s each on 16 vCPUs (AMD EPYC, Intel Xeon)."]}